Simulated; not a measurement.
{"material": "amorphous SiO₂/largely crystalline HfO₂ with an oxide layer of 75% Zr and 25% Pr", "family": "dipole layers between amorphous silica and largely crystalline hafnia", "design": {"dopant": "Pr", "codopant": "Zr", "share": 75}, "added_cations_1e14_per_cm2": {"Pr": 1.81, "Zr": 5.44}, "method": "Learned potentials made this structure. NEP89 quenched the two films, and PET-MAD relaxed them, and then, with every mass set to 25 u, melted the middle of the stack at 5000 K, held it at 3200 K for 4.5 ps, cooled it to 1400 K in 9 ps and then to 100 K, and relaxed it. r²SCAN in our DFT code at 500 eV (PAW, Γ point, dipole correction) then relaxed it for up to 12 steps, towards 0.12 eV/Å. Atoms tagged 0 stayed where the potentials put them, and those tagged 2 moved as one body. The undoped stacks' and crystalline oxides' values were calculated beforehand in our DFT code, with the same PAW files. A threshold shift is the vacuum step of a blank, which is the same stack with a layer of HfO₂, less this stack's. The learned potential is poor for open 4f shells, so it melted La in place of Pr, and only the DFT relaxation tells the two apart. There Pr is trivalent, with its 4f electrons held in the core, so their levels are left out of the gap.", "check_against_measurements": "This method missed its check: for six elements, differences between mean shifts were 0.32 V off, where 0.25 was allowed and predicting no change gives 0.44. That supports a large change's direction, and not its size. The other quantities are unchecked. No measured shift was compared for Pr. No measured shift was compared for Zr.", "limits": "There is no silicon channel, gate metal or fixed charge, and the layer was put at the interface by hand. The potentials have no explicit long-range electrostatics. PET-MAD's energies favour large dipoles more than r²SCAN's do, so it probably exaggerates differences between layers. The slab's free faces can set its gap. The melt's height is fixed by an assumed volume for each oxide, which the added thickness mostly repeats.", "note": "This is one small glass. Its step scatters from glass to glass by 0.6 to 1.2 V, depending on the layer, so only the mean of many is a prediction. A state's shares are as our DFT code divides it among the atoms, and another division would give other shares.", "caution": "Some of these results are doubtful; see the notes after them.", "zero_of_the_shifts": "The blank only adds HfO₂ to HfO₂, which should shift nothing, yet its vacuum step lies 0.26 ± 0.05 V from that of the stack with no layer, for an unknown cause. So the zero of these shifts is unsure by about that much, and those from the blank were mostly more negative than the measured ones.", "threshold_shift_of_all_cells_V": {"mean": -0.261, "standard_error": 0.068, "cells": 128, "mean_from_the_stack_with_no_layer": 0.004}, "r2SCAN": {"vacuum_step_hafnia_less_silica_eV": -1.382, "slab_gap_eV": 4.418, "highest_filled_state_shares": {"Si": 0.0, "O": 0.95, "Hf": 0.04, "Pr": 0.0, "Zr": 0.0}, "lowest_empty_state_shares": {"Si": 0.0, "O": 0.37, "Hf": 0.08, "Pr": 0.27, "Zr": 0.29}, "threshold_shift_V": -0.451, "largest_force_left_eV_per_angstrom": 0.178, "dopants": {"Pr": {"effective_coordination_number": 4.57, "oxygen_bond_angstrom": 2.401, "share_of_its_oxygens_on_Si": 0.4, "share_of_its_oxygens_on_Hf": 0.5}, "Zr": {"effective_coordination_number": 5.66, "oxygen_bond_angstrom": 2.113, "share_of_its_oxygens_on_Si": 0.26, "share_of_its_oxygens_on_Hf": 0.67}}, "Si_O_Si_bridges": 43, "oxygens_on_one_Si": 10, "O_O_bonds": 0}, "structure_from_the_learned_potentials": {"cell_angstrom": [10.5, 10.5, 29.0], "elements": "Si O O O O Si O Si O O O O O O O O Si O O O O Si Si O Si Si Si Si O O O O O O O O O Si O O O Si Si O O O Si O Si Si Si Si O O Si O O O O O O O Si Si O O Si Si O Si O O Hf O O O Hf O O Hf O Hf Hf Hf O O O Hf Hf Hf O O O O O O O O O O O Hf O Hf Hf O O O Hf Hf O Hf O Hf O O O O O Hf Hf O O O O O Hf O O O O Hf Hf O Hf O O O O O O O Hf Hf Pr Pr O Zr O O O Zr O O O Zr Zr O O O O O Zr O Zr O O", "tags": "11111001100110100000000001110111011111111100100110011011011010110000000121211111112121121212121212212222112111111121222221222111221221112222122211111111111111111111111", "positions_angstrom": [[1.286, 9.528, 11.247], [5.487, 2.943, 10.009], [7.889, 9.962, 12.938], [1.256, 8.033, 10.65], [4.289, 0.46, 10.168], [8.188, 0.898, 6.68], [1.486, 5.811, 5.031], [4.519, 1.924, 10.856], [5.949, 8.168, 14.552], [5.612, 6.841, 7.027], [10.018, 4.666, 8.29], [8.111, 3.267, 9.706], [0.816, 5.814, 11.921], [2.063, 1.444, 7.651], [8.622, 9.218, 10.341], [3.98, 1.221, 5.702], [5.26, 0.381, 6.273], [0.76, 6.857, 7.346], [5.217, 0.581, 7.873], [10.128, 4.132, 5.784], [8.543, 2.496, 7.006], [6.962, 6.324, 7.826], [1.515, 7.2, 5.94], [6.756, 0.891, 5.868], [4.861, 9.972, 8.982], [1.831, 6.544, 10.902], [9.395, 2.412, 10.284], [7.213, 2.739, 15.308], [9.312, 0.175, 5.706], [3.313, 6.553, 11.497], [6.772, 4.528, 11.645], [0.807, 6.185, 19.785], [3.102, 7.544, 6.154], [10.398, 9.886, 12.04], [3.088, 2.628, 11.345], [2.382, 9.66, 12.423], [6.212, 9.348, 9.595], [3.529, 2.516, 12.957], [1.515, 10.477, 9.935], [10.328, 1.735, 9.116], [6.532, 5.362, 9.13], [7.577, 4.586, 13.05], [1.259, 4.335, 5.744], [4.125, 8.691, 8.288], [1.714, 5.709, 9.529], [7.865, 5.227, 6.96], [2.407, 1.551, 6.021], [6.674, 5.589, 13.991], [10.498, 4.528, 12.418], [0.943, 5.465, 8.167], [9.067, 4.085, 7.039], [7.707, 9.168, 9.01], [3.19, 2.511, 16.579], [0.387, 9.993, 7.57], [8.852, 10.184, 11.648], [9.053, 5.184, 12.867], [1.448, 0.438, 5.325], [8.718, 1.23, 11.167], [4.981, 1.827, 12.461], [7.754, 7.709, 8.259], [10.231, 3.408, 11.26], [8.077, 10.421, 8.025], [6.72, 4.032, 10.076], [6.468, 5.561, 15.672], [0.643, 8.482, 5.387], [5.111, 9.277, 5.948], [0.287, 9.986, 5.947], [4.492, 8.036, 6.832], [2.027, 2.975, 5.287], [0.948, 0.635, 8.571], [1.867, 4.512, 7.247], [2.618, 1.606, 13.95], [8.493, 9.665, 22.431], [3.596, 0.864, 18.509], [4.612, 9.658, 23.917], [3.565, 2.675, 20.297], [10.148, 0.812, 19.867], [3.587, 4.402, 18.408], [6.148, 2.698, 20.155], [4.521, 8.274, 16.124], [6.298, 3.944, 15.873], [4.903, 7.849, 19.823], [0.658, 0.904, 23.528], [2.322, 9.582, 18.538], [7.378, 0.916, 22.147], [8.803, 6.254, 20.27], [5.872, 9.718, 16.771], [5.91, 0.911, 23.541], [7.541, 6.126, 18.633], [3.25, 6.149, 22.436], [3.509, 9.482, 20.241], [1.803, 9.651, 23.955], [0.763, 3.964, 13.695], [4.612, 6.153, 23.918], [3.541, 6.22, 20.223], [1.805, 6.149, 23.955], [0.569, 9.951, 15.398], [7.058, 6.165, 23.969], [1.808, 2.65, 23.954], [8.88, 4.434, 18.403], [4.662, 4.409, 21.953], [0.661, 7.902, 23.532], [4.659, 0.906, 21.956], [0.66, 4.402, 23.531], [2.37, 2.657, 18.599], [6.39, 4.453, 18.388], [4.616, 2.661, 23.91], [6.094, 6.177, 20.17], [7.584, 2.776, 18.57], [10.153, 7.933, 19.812], [7.738, 3.164, 13.828], [5.05, 1.022, 19.908], [6.064, 9.765, 19.784], [10.261, 4.345, 19.822], [9.905, 0.916, 21.944], [1.103, 4.221, 18.27], [9.91, 7.91, 21.948], [4.663, 7.901, 21.959], [9.863, 9.665, 23.902], [5.909, 4.411, 23.543], [8.496, 6.165, 22.436], [0.989, 8.007, 17.932], [7.381, 7.913, 22.151], [7.058, 2.662, 23.963], [7.055, 9.662, 23.96], [8.767, 9.614, 20.262], [4.96, 4.468, 19.881], [0.521, 2.484, 15.947], [2.132, 0.901, 22.14], [9.864, 6.159, 23.91], [8.8, 2.605, 20.244], [8.494, 2.666, 22.432], [3.248, 9.652, 22.438], [0.835, 9.612, 20.012], [7.383, 9.588, 18.223], [3.074, 8.001, 14.712], [9.907, 4.413, 21.947], [2.136, 7.9, 22.146], [7.38, 4.418, 22.152], [2.132, 4.401, 22.141], [3.63, 7.822, 18.098], [9.866, 2.661, 23.904], [5.911, 7.909, 23.545], [3.248, 2.653, 22.433], [4.223, 6.314, 13.45], [9.969, 7.919, 16.101], [8.814, 0.802, 18.296], [4.572, 0.996, 16.529], [0.832, 2.512, 20.03], [0.953, 0.78, 18.078], [3.082, 9.908, 16.6], [2.248, 5.978, 18.257], [5.023, 6.234, 15.964], [3.597, 3.939, 13.776], [8.395, 9.748, 16.046], [1.956, 3.717, 15.279], [6.759, 9.924, 14.623], [8.338, 2.384, 16.408], [6.111, 1.361, 18.027], [7.742, 6.193, 16.434], [6.329, 7.768, 18.278], [8.864, 8.003, 18.181], [2.483, 10.021, 14.382], [4.525, 10.281, 14.738], [10.052, 0.951, 16.479], [6.246, 1.449, 15.184], [1.961, 5.528, 16.208]]}, "structure_after_r2SCAN": {"cell_angstrom": [10.5, 10.5, 29.0], "elements": "Si O O O O Si O Si O O O O O O O O Si O O O O Si Si O Si Si Si Si O O O O O O O O O Si O O O Si Si O O O Si O Si Si Si Si O O Si O O O O O O O Si Si O O Si Si O Si O O Hf O O O Hf O O Hf O Hf Hf Hf O O O Hf Hf Hf O O O O O O O O O O O Hf O Hf Hf O O O Hf Hf O Hf O Hf O O O O O Hf Hf O O O O O Hf O O O O Hf Hf O Hf O O O O O O O Hf Hf Pr Pr O Zr O O O Zr O O O Zr Zr O O O O O Zr O Zr O O", "tags": "11111001100110100000000001110111011111111100100110011011011010110000000121211111112121121212121212212222112111111121222221222111221221112222122211111111111111111111111", "positions_angstrom": [[1.359, 9.434, 11.131], [5.482, 2.908, 9.857], [8.025, 9.806, 12.8], [1.198, 7.926, 10.59], [4.285, 0.444, 10.156], [8.188, 0.898, 6.68], [1.486, 5.811, 5.031], [4.522, 1.936, 10.759], [6.039, 7.849, 14.282], [5.612, 6.841, 7.027], [10.018, 4.666, 8.29], [8.138, 3.23, 9.667], [0.988, 5.737, 12.026], [2.063, 1.444, 7.651], [8.717, 9.194, 10.255], [3.98, 1.221, 5.702], [5.26, 0.381, 6.273], [0.76, 6.857, 7.346], [5.217, 0.581, 7.873], [10.128, 4.132, 5.784], [8.543, 2.496, 7.006], [6.962, 6.324, 7.826], [1.515, 7.2, 5.94], [6.756, 0.891, 5.868], [4.861, 9.972, 8.982], [1.88, 6.486, 10.882], [9.427, 2.399, 10.263], [7.366, 2.443, 15.033], [9.312, 0.175, 5.706], [3.403, 6.536, 11.324], [6.744, 4.429, 11.543], [1.202, 5.737, 19.526], [3.102, 7.544, 6.154], [10.525, 9.894, 11.947], [3.074, 2.598, 11.241], [2.542, 9.478, 12.211], [6.229, 9.356, 9.593], [3.519, 2.431, 12.848], [1.582, 10.414, 9.856], [10.343, 1.72, 9.096], [6.533, 5.34, 9.098], [7.642, 4.433, 12.886], [1.259, 4.335, 5.744], [4.125, 8.691, 8.288], [1.673, 5.608, 9.554], [7.865, 5.227, 6.96], [2.407, 1.551, 6.021], [6.693, 5.336, 13.847], [10.541, 4.479, 12.387], [0.943, 5.465, 8.167], [9.067, 4.085, 7.039], [7.717, 9.166, 8.994], [3.352, 2.213, 16.304], [0.387, 9.993, 7.57], [8.976, 10.148, 11.551], [9.064, 5.151, 12.666], [1.448, 0.438, 5.325], [8.779, 1.206, 11.144], [5.024, 1.899, 12.349], [7.754, 7.709, 8.259], [10.319, 3.381, 11.202], [8.077, 10.421, 8.025], [6.722, 3.974, 9.977], [6.536, 5.196, 15.51], [0.643, 8.482, 5.387], [5.111, 9.277, 5.948], [0.287, 9.986, 5.947], [4.492, 8.036, 6.832], [2.027, 2.975, 5.287], [0.948, 0.635, 8.571], [1.867, 4.512, 7.247], [2.691, 1.39, 13.76], [8.92, 9.275, 22.117], [3.833, 0.526, 18.244], [5.04, 9.268, 23.603], [3.978, 2.342, 19.997], [10.46, 0.415, 19.532], [3.933, 4.079, 18.122], [6.562, 2.303, 19.892], [4.685, 7.994, 15.866], [6.348, 3.57, 15.604], [5.311, 7.507, 19.521], [1.086, 0.513, 23.214], [2.653, 9.254, 18.326], [7.805, 0.526, 21.833], [9.214, 5.854, 19.958], [6.074, 9.405, 16.537], [6.337, 0.521, 23.227], [7.915, 5.722, 18.324], [3.678, 5.759, 22.122], [3.937, 9.152, 19.969], [2.231, 9.261, 23.641], [0.634, 3.889, 13.751], [5.04, 5.762, 23.604], [3.936, 5.869, 19.921], [2.232, 5.758, 23.641], [0.795, 9.497, 15.128], [7.485, 5.774, 23.655], [2.235, 2.26, 23.64], [9.236, 4.025, 18.082], [5.09, 4.018, 21.639], [1.088, 7.511, 23.218], [5.086, 0.516, 21.642], [1.087, 4.011, 23.217], [2.769, 2.358, 18.322], [6.731, 4.076, 18.084], [5.043, 2.27, 23.596], [6.485, 5.805, 19.87], [7.9, 2.387, 18.254], [10.53, 7.541, 19.512], [7.912, 2.996, 13.596], [5.404, 0.655, 19.567], [6.455, 9.448, 19.375], [10.618, 3.921, 19.486], [10.333, 0.525, 21.63], [1.459, 3.849, 17.848], [10.337, 7.52, 21.634], [5.09, 7.51, 21.645], [10.29, 9.274, 23.588], [6.337, 4.021, 23.229], [8.923, 5.774, 22.122], [1.402, 7.616, 17.786], [7.808, 7.522, 21.837], [7.486, 2.272, 23.649], [7.483, 9.272, 23.646], [9.156, 9.168, 19.89], [5.355, 4.093, 19.579], [0.655, 2.054, 15.7], [2.559, 0.511, 21.826], [10.291, 5.769, 23.596], [9.204, 2.224, 19.93], [8.921, 2.275, 22.118], [3.676, 9.262, 22.124], [1.213, 9.243, 19.808], [7.793, 9.088, 17.827], [3.191, 7.709, 14.479], [10.335, 4.023, 21.633], [2.564, 7.51, 21.832], [7.808, 4.028, 21.838], [2.56, 4.01, 21.827], [3.974, 7.521, 17.863], [10.293, 2.271, 23.59], [6.339, 7.518, 23.231], [3.676, 2.262, 22.119], [4.374, 6.089, 13.242], [10.71, 7.307, 15.828], [9.012, 0.448, 18.019], [4.786, 0.724, 16.24], [1.212, 2.113, 19.659], [1.102, 0.232, 17.753], [3.29, 9.591, 16.35], [2.6, 5.674, 18.06], [5.119, 5.927, 15.814], [3.48, 3.833, 13.703], [8.577, 9.431, 15.83], [1.913, 3.502, 15.246], [6.93, 9.587, 14.447], [8.501, 2.063, 16.114], [6.219, 1.232, 17.67], [7.885, 5.734, 16.19], [6.709, 7.374, 17.986], [9.294, 7.511, 17.808], [2.668, 9.784, 14.154], [4.702, 9.998, 14.477], [10.217, 0.477, 16.189], [6.448, 1.124, 14.854], [1.872, 5.49, 16.003]]}, "notes_on_the_results": {"known_limit": "Where our DFT code holds a lanthanide's 4f shell in the core, it uses pslibrary's PAW files with an added f projector. That projector was set by agreement with VASP, so a repeat in VASP isn't wholly independent. "}, "run_times": ["melt and quench of 2 cells with the learned potential PET-MAD, 64 runs (167 atoms): 2,138 to 7,939 s each on 4 vCPUs (AMD EPYC, Intel Xeon).", "r²SCAN relaxation in our DFT code, 128 runs (167 atoms): 136 to 1,283 s each on 16 vCPUs (AMD EPYC, Intel Xeon).", "HSE06 single point in our DFT code, 4 runs (167 atoms): 531 to 1,352 s each on 16 vCPUs (AMD EPYC, Intel Xeon)."]}